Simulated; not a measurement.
{"formula": "BaSe2", "space_group": "C2/c", "property": "point defect", "of": {"defect": "P on Se's site"}, "method": {"name": "r²SCAN+rVV10 supercell at one k-point, searched from several starting structures in PBEsol, corrected for its size, and set against HSE06's band edges", "program": "VASP 6.6.1, with our DFT code for the band edges and the permittivity, and pydefect 0.10.1 for the correction", "known_error": "Twenty-four acceptors' levels were 0.26 eV from measured ones on average, and mostly too deep; formation energies were 0.5 eV off for Schottky and Frenkel pairs, nearly all in halides, and a like calculation of neutral oxygen vacancies was 0.8 eV off."}, "notes": ["Charges from +1 to −1 were calculated, in a supercell of 48 atoms whose images lie 9.9 Å apart. There, at one mean-value k-point, away from Γ, VASP relaxed nine defect structures with PBEsol, and then, with r²SCAN+rVV10, the best at each charge that the defect held. A relaxation stops, often at its first step in the second functional, once it is predicted to gain under 4 meV more in the first or 8 meV in the second, and that gain is counted. One that runs out of steps may have up to 50 meV left. The size correction (after Kumagai and Oba) uses a static permittivity of 8.4 to 13.5 by axis."], "caution": "Some of these results are doubtful; see the notes after them.", "values": {"host_band_gap_eV": 1.64, "stable_charges": [1, 0, -1], "transition_levels": [{"charges": "+1/0", "above_valence_band_eV": 0.14, "below_conduction_band_eV": 1.5}, {"charges": "0/-1", "above_valence_band_eV": 1.23, "below_conduction_band_eV": 0.41}], "formation_energy_with_fermi_level_at_valence_band_top_eV": {"+1": 2.08, "0": 2.21, "-1": 3.44}, "formation_energy_with_fermi_level_in_mid_gap_eV": 2.21, "growth_for_these_energies": {"favours_the_defect": "most", "chemical_potentials_from_elements_at_0_K_eV": {"P": -1.01, "Se": -0.14}, "in_equilibrium_with": ["the phases into which the crystal would decompose, in its place", "solid BaSe from the Materials Project", "solid BaSe₃ from the Materials Project", "solid Ba₂P₂Se₆ from the Materials Project"]}, "unpaired_electrons": {"+1": 0, "0": 1, "-1": 0}, "capture_of_a_carrier": {"charge_before": -1, "captures": "hole", "zero_phonon_line_eV": 1.23, "relaxation_energy_eV": 0.48, "mean_phonon_energy_meV": 20, "huang_rhys_factor": 23.4, "classical_barrier_to_nonradiative_capture_eV": 0.3, "emission_peak_if_radiative_eV": 0.75, "emission_width_at_300_K_eV": 0.38}}, "structure": {"cell": {"a": 9.775, "b": 4.915, "c": 9.314, "beta": 117.87}, "sites": [["Ba", "4e", 0, 0.1279, 0.25], ["Se", "8f", 0.1567, 0.3711, 0.0271]], "relaxed_in": "r²SCAN+rVV10", "starting_structure": "a measured one from the Crystallography Open Database"}, "ground_state": {"method": "r²SCAN+rVV10", "program": "our DFT code", "energy_above_hull_meV_per_atom": 11, "magnetic_order": "none"}, "notes_on_the_results": {"notes": ["Aligned by the mean electrostatic potential, HSE06's valence-band top lies 0.34 eV below r²SCAN+rVV10's, and its conduction-band bottom 0.30 eV above r²SCAN+rVV10's, whose gap is 1.00 eV with the supercell's settings. Unless it is said below, a deep level stays put while those edges move, so its depth changes by that edge's shift.", "At a charge of −1, it has 2 Se at 2.31 to 2.35 Å, where Se had 1 Se at 2.42 Å, and lies 0.6 Å off the site, and one Se atom has moved 0.9 Å towards the defect's site. At a charge of 0, with one unpaired electron and 52% of the atoms' spin on one P, it has 2 Se at 2.24 Å, where Se had 1 Se at 2.42 Å, and lies 0.8 Å off the site, and one Se atom has moved 1.1 Å towards the defect's site. At a charge of +1, it has 2 Se at 2.22 Å, where Se had 1 Se at 2.42 Å, and lies 1.1 Å off the site, and 2 Se atoms have moved 0.9 to 1.1 Å towards the defect's site.", "These energies put the crystal 11 meV per atom above its competing phases of other formulas, which is within the functional's error, so it is taken as level with them, which narrows the chemical potentials' range or fixes them.", "At a charge of −1 the defect can capture a hole from the valence-band top, which frees 1.23 eV. The atoms then move, by 6.6 amu^½ Å in mass-weighted distance, and give 0.48 eV to phonons, so the emission peaks at 0.75 eV. Of that relaxation, 0.12 eV is the correction for the cell's size, mostly for the ions' polarisation beyond it. The motion and its forces are only those within the cell. By the forces that set off that motion, the phonons' mean energy is 20 meV, and so the Huang–Rhys factor is 23. That makes the band 0.23 eV wide at half its height in the cold, and 0.38 eV at 300 K. The two states' parabolas cross 0.30 eV up, which is the classical barrier to capture without light. Any error in HSE06's gap passes into these energies. Stiff modes rule the phonons' mean energy, so the Huang–Rhys factor is a lower bound. In our tests in GaN, this method's emission peaks were 0.15 to 0.9 eV too low.", "The level (+1/0) lies inside r²SCAN's own valence band, and would leave the gap if it moved with that edge to HSE06's. Only the nearest neighbours are listed, so longer bonds may be left out.", "The remaining notes are on the crystal's structure and ground state.", "At its size, the gap in r²SCAN+rVV10 is typically 20 to 40% too narrow, by our tests, and can be under half the real one."]}, "run_times": {"this_property": ["Our DFT code, r²SCAN single point, 2 runs (6 atoms): 7 s (60 k-points) and 14 s (240 k-points) on 4 vCPUs (AMD EPYC).", "Our DFT code, r²SCAN single point with band energies, 5 runs (6 atoms): from 6 s (60 k-points, bands at 15 k-points) to 15 s (60 k-points, bands at 103 k-points) on 4 vCPUs (AMD EPYC), summing to 53 s.", "Our DFT code, HSE06 single point with band energies (6 atoms, 81 k-points, bands at 7 k-points): 2.0 min on 16 vCPUs (AMD EPYC).", "Our DFT code, r²SCAN DFPT Γ-point phonons, permittivity and Born charges with their ground state (6 atoms, 120 k-points, 800-point k-mesh for the density and further k-points of its own for the field's response): 2.3 min on 16 vCPUs (AMD EPYC).", "pydefect, finite-size charge corrections, 9 runs: 2 to 3 s each on 4 vCPUs, summing to 21 s.", "Its runs, timed or not, include those on the perfect crystal, and any on an element, but not those behind its hull of competing phases."]}}